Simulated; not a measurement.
{"formula": "Na2Tl3InBr6", "space_group": "C2/m", "property": "band gap", "method": {"name": "HSE06, without phonons or spin–orbit coupling, but for the values that name the coupling", "program": "dft", "known_error": "In our tests on 150 semiconductors to which it gave 1 to 4 eV, HSE06 missed the measured gap by 0.3 eV on average, and was up to about 1 eV too narrow in ionic ones."}, "notes": ["The change that spin–orbit coupling makes to the gap is from HSE06 made self-consistent with it.", "In our tests on five halides of Tl or Pb, HSE06's gap with the coupling was 0.4 to 1.0 eV narrower than the measured one.", "Coordinates of k are in the reciprocal axes of the conventional cell."], "structure": {"cell": {"a": 19.611, "b": 4.432, "c": 9.134, "beta": 103.24}, "sites": [["Na", "4i", 0.3269, 0, 0.1591], ["Tl", "2a", 0, 0, 0], ["Tl", "4i", 0.3388, 0, 0.669], ["In", "2c", 0, 0, 0.5], ["Br", "4i", 0.1733, 0, 0.6124], ["Br", "4i", 0.1736, 0, 0.069], ["Br", "4i", 0.4805, 0, 0.2427]], "relaxed_in": "r²SCAN+rVV10", "starting_structure": "a calculated one from the Alexandria database"}, "values": {"band_gap_eV": 2.41, "gap_type": "indirect", "valence_top_at": "Γ", "conduction_bottom_at": "zone-boundary point k = (0.5, 0.5, 0)", "least_direct_gap_eV": 2.51, "least_direct_gap_at": "zone-boundary point k = (0.5, 0.5, 0)", "band_gap_with_spin_orbit_eV": 2.28, "least_direct_gap_with_spin_orbit_eV": 2.38}, "ground_state": {"method": "r²SCAN+rVV10", "program": "dft", "energy_above_hull_meV_per_atom": 41, "band_gap_eV": 1.99, "band_gap_with_spin_orbit_eV": 1.86, "magnetic_order": "none"}, "run_times": {"this_property": ["HSE06 single point with band energies, 2 runs (12 atoms): 5 s (10 k-points, bands at 1 k-point) and 10 s (30 k-points, bands at 3 k-points) on 16 vCPUs (AMD EPYC).", "HSE06+SOC single point with band energies (12 atoms, 10 k-points, bands at 1 k-point): 20 s on 16 vCPUs (AMD EPYC).", "Together these used 9.3 vCPU-minutes."]}}